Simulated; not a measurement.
{"title": "A matched pair for the selective deposition of Mo: MoCl₅, with AcOH as the inhibitor, on TiSi₂(001) and on SiO₂", "precursor": "MoCl₅ [molybdenum pentachloride]", "inhibitor": "AcOH [acetic acid]", "co-reactant": "H₂ [hydrogen]", "series": ["Selective deposition: MoCl₅ [molybdenum pentachloride], after AcOH [acetic acid], on two surfaces. The first is each member in turn, and the second is amorphous SiO₂ with 4.1 OH per nm²", "Selective deposition: MoCl₅ [molybdenum pentachloride], after each inhibitor, on two surfaces. The first is bare C54-TiSi₂(001), and the second is amorphous SiO₂ with 4.1 OH per nm²"], "method": "Plane-wave PAW DFT, on periodic slabs. Learned potentials quenched any glass and proposed the poses and paths, and r²SCAN+rVV10 refined the lowest, so it gives the structures, bond lengths and charges. The other functionals' energies are single points on those structures, with hybrids only where the slab has a gap. A lower pose or path may exist, and only a few sorts of first reaction were searched. On a layer those were up to three sorts at what is left of the surface, and one attack on the inhibitor.", "known_errors": "Such calculations failed our test of whether they predict a measured selectivity. A kinetic rule, which we fixed beforehand, turned their energies into a call of growth on one surface, on the other, or with no selectivity. It was right for 22 of 50 published cases (44%), where always saying “no selectivity” is right for 25. Of the 25 selective cases it got 6 and had 3 backwards, and it called 9 of the other 25 selective. Where all the functionals agreed it was right for 19 of 38. On 24 further cases it got 11, as does that same guess. This tests the slabs, the energies and that rule together, and says nothing of any one energy's accuracy. The simpler comparisons of rates that are given here weren't tested themselves, and neither they nor the methods' agreement should be read as a forecast of whether or where a film grows. Each surface is one small, ideal patch, which is taken to stay as it is. A rate is that of the most reactive site that was found, however scarce, so a face with few such sites can seem as reactive as one with many. Steps, grain boundaries, dirt, later reactions, the precursor's decomposition in the gas and the growth of nuclei are left out, so a ratio of first steps' rates isn't a film's selectivity. This method's transition states missed our check against measurements: r²SCAN+rVV10 put 18 of 19, mostly of small molecules on silicon and metals, lower against the gas than experiments do, and was off by 0.38 eV on average (76% of their mean size, or 3.7 decades in a rate at 250 °C), and rev-vdW-DF2 by 0.30 eV (59%). A second check judged r²SCAN+rVV10's mean errors by pass marks that we fixed beforehand. Its measurements are mostly of small molecules, and its desorptions mostly of weakly bound ones, near 200 K. The 55 free-energy barriers to desorption from metals were 22% off, mostly too high, which passes, but is no better than guessing one value for all (rev-vdW-DF2 was 30% off, mostly too low, and misses). Without Au and Ag r²SCAN+rVV10's error is 32%, which would miss. The 31 on bare oxides and graphite were 18% off, which passes (rev-vdW-DF2 was 29% off, and misses). The 20 prefactors of desorption were 1.5 decades off, mostly too high, which only just passes, but is no better than guessing one value for all. The 16 free-energy barriers to a first reaction on metals were 26% off, mostly too low, which misses (rev-vdW-DF2 was 26% off, mostly too low, and misses). The 14 free-energy barriers to a layer's decomposition on metals were 51% off, mostly too high, which misses, and is no better than guessing one value for all (rev-vdW-DF2 was 50% off, and misses). The worst was four times too high, in a perfect layer that left its fragments no free site, and 3 more layers gave no value. The 10 chances that a precursor reacts at a collision were 4.2 decades off, too high in 8, which misses, and is no better than guessing one value for all (rev-vdW-DF2 was 4.0 decades off, too high in 8, and misses). About half of those references are our estimates from the dose that saturates a face, whereas the calculation is for its best site. The 12 chances that H₂ or CH₄ reacts at a collision with a metal were 1.6 decades off, too high in 12, which passes (rev-vdW-DF2 was 1.0 decades off, too high in 10, and passes). The 43 full layers' densities were 27% off, which misses. On metals the outcome was right for 42 of 43 molecules that react on heating, and 18 of 27 that leave whole, which misses. Another 5 of its slowest cases hadn't ended. No rate was checked for a precursor of Mo, Ru or Hf, on a native oxide, or for any precursor on a layer. The TiSi₂(001) slab isn't in its lowest form. The values here count from the slab as it was prepared, unless they say otherwise. We didn't test whether a state has taken a lower form. The SiO₂ slab isn't in its lowest form. The values here count from the slab as it was prepared, unless they say otherwise.", "definitions": "Energies are electronic ones, in eV, with no zero-point term. A binding energy, a top and a reaction energy count from the surface and the molecule apart, and are negative where they lie lower. A reaction's top is its highest saddle, or what stands in for one, and its products may lie higher still. Its barrier is that top above the whole molecule's bound state, as it's given. No barrier was searched between that state and the gas or a path's start, so the desorption barrier is taken as the binding's size. A reaction's values are those of the site where its path was followed, and its product may lie lower at another. A table of the fastest reaction's rates takes each method's own fastest at each temperature. But on a layer each reaction's way in from the gas was followed too, and gives the top where it's the harder step. A layer's loss counts from the intact layer, with any co-reactant apart. It's that of one of the better-held molecules, so a weaker one may go sooner, and the last ones later. A method that has no value for it is given r²SCAN+rVV10's in the fates. Those and the uptakes are a freshly dosed layer's, before any co-reactant. A star marks what is bound to the surface, and ·H a molecule or ligand that has taken up a hydrogen.", "rates": {"about": "Rates are by transition-state theory, from each named method's energies on r²SCAN+rVV10's structures, with a value for each temperature. The spread is the range of the methods' logarithms. rev-vdW-DF2 and optB88-vdW are close kin, so their agreement shows little. Gases are ideal, with their translation, rigid rotation, symmetry number and spin. Calculated vibrations are r²SCAN+rVV10's harmonic ones, of the whole molecule and of the surface's light atoms that it engages. A small imaginary one counts as real, and any under 50 cm⁻¹ is raised to that. Vibrations from the clean face are r²SCAN+rVV10's harmonic ones for the same sort of state without the inhibitor, so they leave out any entropy that crowding takes. Estimated vibrations come from a rule of ours, which turns a gas's rigid motions into soft vibrations and is fitted to calculated ones, so their prefactors are only typical ones. On 919 calculated states, most of them outside that fit, it misses the free energy's thermal part by 12% on average (about 13-fold in a rate at 280 °C), and by far more with bulky ligands, so it's shifted to match a like calculated state where there is one. Every site is taken to cover 0.2 nm², to match the calculated one, to ignore its neighbours and to trap each molecule that strikes it while it's empty. Desorption follows from that by detailed balance. “At once” marks a constant over kT/h, about 10¹³ s⁻¹, where this theory fails and no spread is given. A reaction's rate is how fast an unreacted site is converted for good, if that were its only reaction. A product can fall back until its by-product leaves, or until a further step uses it up, which is assumed to take a second. Only the time that a site spends unreacted is counted, so a rate can exceed that step's. A reaction with no barrier, whose product lies below the bound molecule, is taken straight from the gas, with no wait as that molecule, so its rate is an upper limit. A layer's group that leaves as a molecule counts as lost only once it's in the gas. An H atom that splits off an arriving molecule on a metal is assumed not to return. The rate includes the wait for a molecule, so it can't exceed the collisions, and methods that all reach that limit may still differ on the barrier. Tunnelling, other conformers and a weakly bound molecule's free gliding are left out, so the spread isn't the whole error. These are single steps on an ideal face, and not rates of growth.", "celsius": [250, 400, 550], "pressures_Pa": {"precursor": 10, "inhibitor": 100, "co-reactant": 100}}, "surfaces": {"TiSi₂(001)": {"is": "bare C54-TiSi₂(001)", "note": "This four-layer slab takes a slight (2×1) distortion, which is calculated and not a measured one.", "work_function_eV": {"r²SCAN+rVV10": 3.84}}, "SiO₂": {"is": "amorphous SiO₂ with 4.1 OH per nm²", "note": "This is one patch of 1.5 nm² of one glass, whose sites differ from each other and from other patches'. It has strained small rings, and hollows about 5 Å deep.", "slab's_band_edges_from_the_vacuum_eV": {"r²SCAN+rVV10": {"highest_filled": -8.15, "lowest_empty": -1.93}, "HSE06-D3(BJ)": {"highest_filled": -9.09, "lowest_empty": -1.75}}}}, "precursor_on_the_clean_surfaces": {"TiSi₂(001)": {"whole_molecule": {"held_by": "2 bonds between its Mo and the face's Si, 4 bonds between its Cl and the face's Ti and 2 bonds between its Cl and the face's Si", "shortest_distances_Å": {"its Mo to the face's Si": 2.5, "its Cl to the face's Ti": 2.34, "its Cl to the face's Si": 2.71}, "its_most_stretched_bond": "Mo–Cl, by 15%", "bader_charge_of_the_bound_molecule_e": -1.87, "binding_energy_eV": {"r²SCAN+rVV10": -7.48, "rev-vdW-DF2": -7.02, "optB88-vdW": -7.0, "spread": "0.48 eV (6%)"}, "vibrations": "calculated", "desorption": {"log10_prefactor_per_second_at_400_C": 18.8, "log10_rate_constant_per_second": {"r²SCAN+rVV10": [-51.9, -36.1, -26.2], "rev-vdW-DF2": [-47.4, -32.6, -23.3], "optB88-vdW": [-47.2, -32.5, -23.2], "spread": [4.7, 3.6, 3.0]}}}, "fastest_reaction_by_r²SCAN+rVV10_at_400_C": {"equation": "MoCl₅ → MoCl₃* + Cl* + Cl*, in which further bonds part too", "sort": "scission of its Mo–Cl bond", "lengths_at_its_top_Å": {"Mo–Cl, parting": 3.35}, "bader_charge_of_the_gas's_atoms_at_its_end_e": -2.12, "reaction_energy_eV": {"r²SCAN+rVV10": -7.87, "rev-vdW-DF2": -7.39, "optB88-vdW": -7.43, "spread": "0.48 eV (6%)"}, "vibrations": "calculated", "log10_prefactor_per_second_at_400_C": 12.6, "notes_on_the_results": {"doubts": ["Bonds other than its own changed too, and the energies include that."]}}}, "SiO₂": {"cell": "1.45 nm², 101 atoms before the gas, 1×1 k-points and 540 eV", "whole_molecule": {"held_by": "1 bond between its Mo and the face's O and 1 hydrogen bond between its Cl and the face's H", "shortest_distances_Å": {"its Mo to the face's O": 2.28, "its Cl to the face's H": 2.11}, "bader_charge_of_the_bound_molecule_e": -0.04, "binding_energy_eV": {"r²SCAN+rVV10": -1.08, "rev-vdW-DF2": -0.9, "optB88-vdW": -1.18, "HSE06-D3(BJ)": -1.15, "spread": "0.28 eV (26%)"}, "vibrations": "calculated", "desorption": {"log10_prefactor_per_second_at_400_C": 17.6, "log10_rate_constant_per_second": {"r²SCAN+rVV10": [8.3, 10.4, 11.7], "rev-vdW-DF2": [10.0, 11.7, 12.8], "optB88-vdW": [7.4, 9.7, 11.1], "HSE06-D3(BJ)": [7.6, 9.9, 11.3], "spread": [2.6, 2.0, 1.7]}}}, "fastest_reaction_by_r²SCAN+rVV10_at_400_C": {"equation": "O–H* + MoCl₅ → O–MoCl₄* + HCl", "doubts": ["Some of these results are doubtful; see the notes after them."], "sort": "exchange of its Cl with the face's O–H", "lengths_at_its_top_Å": {"O–H, parting": 1.83, "H–Cl, forming": 1.31, "Mo–O, forming": 1.96}, "reaction_energy_with_the_by_product_in_the_gas_eV": {"r²SCAN+rVV10": -0.2, "rev-vdW-DF2": -0.15, "optB88-vdW": -0.4, "HSE06-D3(BJ)": -0.35, "spread": "0.25 eV (125%)"}, "the_same_with_the_product_settled_to_a_lower_form_which_the_rates_do_not_use_eV": {"r²SCAN+rVV10": -0.67, "rev-vdW-DF2": -0.5, "optB88-vdW": -0.65, "HSE06-D3(BJ)": -0.72, "spread": "0.22 eV (33%)"}, "desorption_barrier_of_the_by_product_eV": {"r²SCAN+rVV10": 0.34, "rev-vdW-DF2": 0.31, "optB88-vdW": 0.4, "HSE06-D3(BJ)": 0.37, "spread": "0.09 eV (26%)"}, "vibrations": "calculated", "log10_prefactor_per_second_at_400_C": 13.3, "notes_on_the_results": {"doubts": ["Another proposed path, which might be lower, came to nothing in DFT."]}}, "other_reactions": [{"equation": "MoCl₅ → MoCl₄* + Cl*", "no_result": "DFT followed it, but its top, its product or its rate was unsound, so its values are left out. As calculated it wasn't clearly faster than those that are given, though it might be."}]}}, "inhibitor_on_the_clean_surfaces": {"TiSi₂(001)": {"doubts": ["Some of these results are doubtful; see the notes after them."], "whole_molecule": {"held_by": "1 bond between its O and the face's Si, 1 bond between its C and the face's Si and 2 bonds between its O and the face's Ti", "shortest_distances_Å": {"its O to the face's Si": 1.83, "its C to the face's Si": 1.98, "its O to the face's Ti": 2.15}, "its_most_stretched_bond": "C–O, by 18%", "bader_charge_of_the_bound_molecule_e": -1.53, "binding_energy_eV": {"r²SCAN+rVV10": -2.24, "rev-vdW-DF2": -2.06, "optB88-vdW": -2.1, "spread": "0.18 eV (8%)"}, "vibrations": "calculated", "desorption": {"log10_prefactor_per_second_at_400_C": 19.5, "log10_rate_constant_per_second": {"r²SCAN+rVV10": [-1.2, 3.4, 6.3], "rev-vdW-DF2": [0.5, 4.8, 7.4], "optB88-vdW": [0.1, 4.5, 7.2], "spread": [1.7, 1.4, 1.1]}}}, "fastest_reaction_by_r²SCAN+rVV10_at_400_C": {"equation": "AcOH → OAc* + H*, by O–H scission", "doubts": ["Some of these results are doubtful; see the notes after them."], "sort": "scission of its O–H bond", "lengths_at_its_top_Å": {"O–H, parting": 1.35}, "bader_charge_of_the_gas's_atoms_at_its_end_e": -2.76, "reaction_energy_eV": {"r²SCAN+rVV10": -2.86, "rev-vdW-DF2": -2.7, "optB88-vdW": -2.76, "spread": "0.16 eV (6%)"}, "vibrations": "calculated", "log10_prefactor_per_second_at_400_C": 13.1, "notes_on_the_results": {"doubts": ["Its reaction energy is that of a lower form of the product, to which no way was calculated."]}}, "other_reactions": [{"equation": "AcOH → C₂H₃O₂* + H*, by C–H scission", "r²SCAN+rVV10": {"reaction_energy_eV": -0.92}}], "notes_on_the_results": {"doubts": ["The face has rearranged under the bound molecule, in that 3 of its Si–Si bonds parted. The binding includes that, and no barrier to it was searched for."]}}, "SiO₂": {"cell": "1.45 nm², 101 atoms before the gas, 1×1 k-points and 540 eV", "whole_molecule": {"held_by": "2 hydrogen bonds between its O and the face's H and 1 hydrogen bond between its H and the face's O", "shortest_distances_Å": {"its O to the face's H": 1.74, "its H to the face's O": 1.82}, "bader_charge_of_the_bound_molecule_e": 0.03, "binding_energy_eV": {"r²SCAN+rVV10": -1.1, "rev-vdW-DF2": -1.05, "optB88-vdW": -1.18, "HSE06-D3(BJ)": -1.12, "ωB97M-V": -1.06, "spread": "0.13 eV (12%)"}, "vibrations": "calculated", "desorption": {"log10_prefactor_per_second_at_400_C": 17.6, "log10_rate_constant_per_second": {"r²SCAN+rVV10": [8.2, 10.3, 11.6], "rev-vdW-DF2": [8.7, 10.7, 11.9], "optB88-vdW": [7.4, 9.7, 11.1], "HSE06-D3(BJ)": [8.0, 10.2, 11.5], "ωB97M-V": [8.6, 10.6, 11.8], "spread": [1.3, 1.0, 0.8]}}}, "fastest_reaction_by_r²SCAN+rVV10_at_400_C": {"equation": "OH* + AcOH → OAc* + H₂O", "sort": "condensation of its O–H with the face's O–H group", "lengths_at_its_top_Å": {"O–H, parting": 1.17, "Si–O, parting": 1.78, "H–O, forming": 1.22, "Si–O, forming": 1.84}, "reaction_energy_with_the_by_product_in_the_gas_eV": {"r²SCAN+rVV10": 0.02, "rev-vdW-DF2": 0.08, "optB88-vdW": -0.01, "HSE06-D3(BJ)": 0.03, "ωB97M-V": -0.02, "spread": "0.10 eV"}, "the_same_with_the_product_settled_to_a_lower_form_which_the_rates_do_not_use_eV": {"r²SCAN+rVV10": -0.14, "rev-vdW-DF2": -0.14, "optB88-vdW": -0.2, "HSE06-D3(BJ)": -0.17, "ωB97M-V": -0.16, "spread": "0.06 eV (43%)"}, "desorption_barrier_of_the_by_product_eV": {"r²SCAN+rVV10": 0.55, "rev-vdW-DF2": 0.53, "optB88-vdW": 0.59, "HSE06-D3(BJ)": 0.54, "ωB97M-V": 0.48, "spread": "0.11 eV (20%)"}, "vibrations": "calculated", "log10_prefactor_per_second_at_400_C": 12.3}, "other_reactions": [{"equation": "AcOH → OAc* + H*, by O–H scission, opening one of the face's Si–O bonds", "doubts": ["Its top is the highest structure on the lowest way through all that DFT's search calculated, and may be no true saddle.", "Some of these results are doubtful; see the notes after them."], "r²SCAN+rVV10": {"reaction_energy_eV": -0.92}, "notes_on_the_results": {"doubts": ["At 400 °C its product mostly falls back.", "Its top has no imaginary vibration among the atoms that were moved, so it's very flat, or needs more of the face to move."]}}]}}, "inhibitor_layers": {"TiSi₂(001)": {"form": "a layer of C₂H₃O₂ and H from AcOH, held by O–Ti, O–Si and C–Si bonds (AcOH → C₂H₃O₂* + H*)", "molecules_in_the_cell": 5, "molecules_per_nm2": 3.2, "height_Å": 3.8, "bonds_to_the_face": {"C–Si": {"for_each_molecule": 0.8, "mean_Å": 1.97}, "O–Ti": {"for_each_molecule": 1.8, "mean_Å": 2.03}, "O–Si": {"for_each_molecule": 1.0, "mean_Å": 1.77}}, "share_of_the_face_hidden_from_above": 0.72, "widest_opening_from_above_Å": 2.6, "widest_opening_with_one_missing_Å": 4.4, "energy_of_adding_the_first_eV": {"r²SCAN+rVV10": -2.67, "rev-vdW-DF2": -2.43, "optB88-vdW": -2.54, "spread": "0.24 eV (9%)"}, "loss_by_heat": {"equation": "C₂H₃O₂* → C₂H₃O* + O*", "doubts": ["An acid's layer on a metal may also decompose by C–H scission, which wasn't searched, and so may go far sooner than this.", "Some of these results are doubtful; see the notes after them."], "reaction_energy_eV": {"r²SCAN+rVV10": 0.14, "rev-vdW-DF2": 0.11, "optB88-vdW": 0.07, "spread": "0.07 eV (50%)"}, "vibrations": "estimated", "log10_rate_of_crossing_its_top_per_molecule_per_second": {"r²SCAN+rVV10": [11.7, 12.1, 12.3], "rev-vdW-DF2": [11.9, 12.2, 12.5], "optB88-vdW": [12.3, 12.5, 12.7], "spread": [0.6, 0.4, 0.4]}, "notes_on_the_results": {"doubts": ["Its energy rises all the way to its products, with no transition state. By r²SCAN+rVV10 at 400 °C its product mostly falls back, so its rate of crossing is an upper limit on its decomposing by this path.", "In C₂H₃O₂* → C₂H₃O* + O* nothing was followed to the gas. Its products lie where the path ended, which may be far above their lowest places. So the molecule may decompose nearly as fast as it crosses that top."]}}, "loss_by_H₂": {"equation": "C₂H₃O₂* + H₂ → AcOH + H*", "doubts": ["Some of these results are doubtful; see the notes after them."], "reaction_energy_with_the_by_product_in_the_gas_eV": {"r²SCAN+rVV10": 1.59, "rev-vdW-DF2": 1.49, "optB88-vdW": 1.64, "spread": "0.15 eV (9%)"}, "vibrations": "calculated", "log10_rate_per_molecule_per_second": {"r²SCAN+rVV10": [-5.9, -2.6, -1.1], "rev-vdW-DF2": [-4.9, -2.1, -0.8], "optB88-vdW": [-6.3, -2.8, -1.1], "spread": [1.4, 0.7, 0.3]}, "notes_on_the_results": {"doubts": ["One of its bonds parts where no saddle was located, so its saddle is that of another stage.", "The layer is crowded, in that its weakest molecule gains 0.3 eV less than a lone one in r²SCAN+rVV10. Any one molecule's loss can relieve that, so a fast loss may only thin the layer."]}}}, "SiO₂": {"form": "a layer of C₂H₃O₂ from AcOH, held by O–Si bonds, in place of some of the face's OH (AcOH + OH* → C₂H₃O₂* + H₂O)", "molecules_in_the_cell": 5, "molecules_per_nm2": 3.4, "height_Å": 2.2, "bonds_to_the_face": {"O–Si": {"for_each_molecule": 1.0, "mean_Å": 1.65}}, "hydrogen_bonds": {"the face's O–H to its O": {"for_each_molecule": 0.2, "mean_Å": 1.73}}, "share_of_the_face_hidden_from_above": 0.6, "widest_opening_from_above_Å": 4.5, "widest_opening_with_one_missing_Å": 7.0, "face's_protons_left_in_the_cell": {"O–H": 1}, "energy_of_adding_the_first_eV": {"r²SCAN+rVV10": -0.14, "rev-vdW-DF2": -0.14, "optB88-vdW": -0.2, "HSE06-D3(BJ)": -0.17, "ωB97M-V": -0.16, "spread": "0.06 eV (43%)"}, "loss_by_heat": {"equation": "C₂H₃O₂* + H* → AcOH", "doubts": ["Some of these results are doubtful; see the notes after them."], "reaction_energy_with_the_by_product_in_the_gas_eV": {"r²SCAN+rVV10": 1.58, "rev-vdW-DF2": 1.35, "optB88-vdW": 1.54, "HSE06-D3(BJ)": 1.57, "ωB97M-V": 1.6, "spread": "0.25 eV (16%)"}, "vibrations": "calculated", "log10_rate_per_molecule_per_second": {"r²SCAN+rVV10": [3.3, 5.9, 7.3], "rev-vdW-DF2": [4.8, 6.9, 8.1], "optB88-vdW": [3.9, 6.5, 7.9], "HSE06-D3(BJ)": [2.8, 5.3, 6.8], "ωB97M-V": [3.3, 5.8, 7.3], "spread": [2.0, 1.6, 1.3]}, "notes_on_the_results": {"doubts": ["The step C₂H₃O₂* + H* → AcOH uses up a cell's 1 remaining acidic H, so by itself it can take at most 1 of its 5 molecules, and only thins the layer.", "The layer is crowded, in that its weakest molecule gains 0.3 eV less than a lone one in r²SCAN+rVV10. Any one molecule's loss can relieve that, so a fast loss may only thin the layer."]}}, "loss_by_H₂": {"equation": "C₂H₃O₂* + H₂ → AcOH + H*", "doubts": ["Some of these results are doubtful; see the notes after them."], "reaction_energy_with_the_by_product_in_the_gas_eV": {"r²SCAN+rVV10": 1.15, "rev-vdW-DF2": 1.04, "optB88-vdW": 1.22, "HSE06-D3(BJ)": 1.04, "ωB97M-V": 1.14, "spread": "0.18 eV (16%)"}, "vibrations": "calculated", "log10_rate_per_molecule_per_second": {"r²SCAN+rVV10": [-12.8, -9.3, -7.0], "rev-vdW-DF2": [-12.8, -9.2, -7.0], "optB88-vdW": [-13.4, -9.7, -7.4], "HSE06-D3(BJ)": [-13.0, -9.4, -7.1], "ωB97M-V": [-14.5, -10.6, -8.1], "spread": [1.7, 1.4, 1.1]}, "notes_on_the_results": {"doubts": ["The layer is crowded, in that its weakest molecule gains 0.3 eV less than a lone one in r²SCAN+rVV10. Any one molecule's loss can relieve that, so a fast loss may only thin the layer."]}}}}, "precursor_on_a_full_layer": {"TiSi₂(001)": {"note": "These take the layer as given, though r²SCAN+rVV10 doesn't show it to stay at 250 or 400 or 550 °C.", "doubts": ["Some of these results are doubtful; see the notes after them."], "not_searched": ["No further reaction was searched, since in the learned potential the precursor reacts freely with the face itself."], "whole_molecule": {"held_by": "bonding of its Cl to the face's Ti, bonding of its Mo to an inhibitor's H and bonding of its Mo to the face's Si", "shortest_distances_Å": {"its Mo to an inhibitor's H": 1.8, "its Cl to the face's Ti": 2.4}, "height_of_its_Mo_above_the_undisturbed_layer's_highest_heavy_atom_Å": -1.7, "bader_charge_of_the_bound_molecule_e": -1.25, "binding_energy_eV": {"r²SCAN+rVV10": -1.81, "rev-vdW-DF2": -1.58, "optB88-vdW": -1.67, "spread": "0.23 eV (13%)"}, "vibrations": "estimated", "desorption": {"log10_prefactor_per_second_at_400_C": 19.4, "log10_rate_constant_per_second": {"r²SCAN+rVV10": [3.2, 6.8, 9.1], "rev-vdW-DF2": [5.4, 8.5, 10.5], "optB88-vdW": [4.6, 7.9, 10.0], "spread": [2.2, 1.7, 1.4]}}}, "fastest_reaction_by_r²SCAN+rVV10_at_400_C": {"equation": "MoCl₅ → MoCl₄* + Cl*, where the product has changes beyond this equation (1 more Cl parted from the Mo)", "doubts": ["Some of these results are doubtful; see the notes after them."], "sort": "scission of its Mo–Cl bond", "lengths_at_its_top_Å": {"Mo–Cl, parting": 2.96}, "reaction_energy_eV": {"r²SCAN+rVV10": -3.16, "rev-vdW-DF2": -3.01, "optB88-vdW": -3.0, "spread": "0.16 eV (5%)"}, "vibrations": "from the clean face and estimated", "log10_prefactor_per_second_at_400_C": 13.2, "notes_on_the_results": {"doubts": ["Its saddle wasn't followed down to the reactants and the products.", "Other bonds changed too, or an inhibitor was pushed up, and the energies include that."]}}, "other_reactions": [{"equation": "MoCl₅ → its products* (Mo–Cl parted)", "doubts": ["Some of these results are doubtful; see the notes after them."], "r²SCAN+rVV10": {"reaction_energy_eV": -2.37}, "notes_on_the_results": {"doubts": ["No barrier was found.", "At 400 °C its product mostly falls back.", "That nothing hinders its way from the gas is the learned potential's finding alone.", "Other bonds changed too, or an inhibitor was pushed up, and the energies include that."]}}], "notes_on_the_results": {"doubts": ["Other bonds changed too, or an inhibitor was pushed up, and the energies include that."]}}, "SiO₂": {"note": "These take the layer as given, though r²SCAN+rVV10 doesn't show it to stay at 250 or 400 or 550 °C.", "cell": "1.45 nm², with 126 atoms in the slab and its layer, 1×1 k-points and a cutoff of 540 eV", "not_searched": ["The clean face's reaction MoCl₅ → MoCl₄* + Cl* wasn't searched here."], "whole_molecule": {"held_by": "bonding of its Mo to an inhibitor's O", "shortest_distances_Å": {"its Mo to an inhibitor's O": 2.13}, "height_of_its_Mo_above_the_undisturbed_layer's_highest_heavy_atom_Å": 0.5, "bader_charge_of_the_bound_molecule_e": -0.12, "binding_energy_eV": {"r²SCAN+rVV10": -1.18, "rev-vdW-DF2": -0.99, "optB88-vdW": -1.22, "HSE06-D3(BJ)": -1.16, "spread": "0.23 eV (19%)"}, "vibrations": "estimated", "desorption": {"log10_prefactor_per_second_at_400_C": 17.6, "log10_rate_constant_per_second": {"r²SCAN+rVV10": [6.7, 9.2, 10.7], "rev-vdW-DF2": [8.5, 10.6, 11.8], "optB88-vdW": [6.4, 8.9, 10.5], "HSE06-D3(BJ)": [6.9, 9.3, 10.8], "spread": [2.1, 1.7, 1.3]}}}, "other_reactions": [{"equation": "O–H* + MoCl₅ → O–MoCl₄* + HCl", "r²SCAN+rVV10": {"reaction_energy_with_the_by_product_in_the_gas_eV": 0.45}}]}}, "precursor_on_a_layer_with_one_molecule_missing": {"TiSi₂(001)": {"note": "These take the layer as given, though r²SCAN+rVV10 doesn't show it to stay at 250 or 400 or 550 °C.", "not_searched": ["No further reaction was searched, since in the learned potential the precursor reacts freely with the face itself."], "whole_molecule": {"held_by": "bonding of its Cl to the face's Ti, bonding of its Mo to an inhibitor's H, bonding of its Mo to the face's Si and bonding of its Cl to the face's Si", "shortest_distances_Å": {"its Mo to an inhibitor's H": 1.8, "its Cl to the face's Ti": 2.42}, "height_of_its_Mo_above_the_undisturbed_layer's_highest_heavy_atom_Å": -1.7, "bader_charge_of_the_bound_molecule_e": -1.49, "binding_energy_eV": {"r²SCAN+rVV10": -4.09, "rev-vdW-DF2": -3.77, "optB88-vdW": -3.85, "spread": "0.32 eV (8%)"}, "vibrations": "estimated", "desorption": {"log10_prefactor_per_second_at_400_C": 19.4, "log10_rate_constant_per_second": {"r²SCAN+rVV10": [-18.4, -10.0, -4.6], "rev-vdW-DF2": [-15.3, -7.6, -2.7], "optB88-vdW": [-16.1, -8.2, -3.2], "spread": [3.1, 2.4, 1.9]}}}, "fastest_reaction_by_r²SCAN+rVV10_at_400_C": {"equation": "MoCl₅ → its products* (Mo–Cl parted)", "doubts": ["Some of these results are doubtful; see the notes after them."], "sort": "the reaction of a pose as DFT relaxed it", "reaction_energy_eV": {"r²SCAN+rVV10": -4.7, "rev-vdW-DF2": -4.46, "optB88-vdW": -4.48, "spread": "0.24 eV (5%)"}, "vibrations": "estimated", "notes_on_the_results": {"doubts": ["No barrier was found on the path to its product, so its rate is an upper limit.", "That nothing hinders its way from the gas is the learned potential's finding alone."]}}, "other_reactions": [{"equation": "MoCl₅ → MoCl₄* + Cl*", "doubts": ["Some of these results are doubtful; see the notes after them."], "r²SCAN+rVV10": {"reaction_energy_eV": -5.01}, "notes_on_the_results": {"doubts": ["Other bonds changed too, or an inhibitor was pushed up, and the energies include that."]}}]}, "SiO₂": {"note": "These take the layer as given, though r²SCAN+rVV10 doesn't show it to stay at 250 or 400 or 550 °C.", "cell": "1.45 nm², with 121 atoms in the slab and its layer, 1×1 k-points and a cutoff of 540 eV", "not_searched": ["The clean face's reaction MoCl₅ → MoCl₄* + Cl* wasn't searched here."], "whole_molecule": {"held_by": "bonding of its Mo to an inhibitor's O", "shortest_distances_Å": {"its Mo to an inhibitor's O": 2.14}, "height_of_its_Mo_above_the_undisturbed_layer's_highest_heavy_atom_Å": 0.5, "bader_charge_of_the_bound_molecule_e": -0.11, "binding_energy_eV": {"r²SCAN+rVV10": -1.14, "rev-vdW-DF2": -0.94, "optB88-vdW": -1.15, "HSE06-D3(BJ)": -1.1, "spread": "0.21 eV (18%)"}, "vibrations": "estimated", "desorption": {"log10_prefactor_per_second_at_400_C": 17.7, "log10_rate_constant_per_second": {"r²SCAN+rVV10": [6.8, 9.3, 10.8], "rev-vdW-DF2": [8.7, 10.8, 12.0], "optB88-vdW": [6.8, 9.2, 10.8], "HSE06-D3(BJ)": [7.2, 9.6, 11.1], "spread": [1.9, 1.6, 1.2]}}}, "fastest_reaction_by_r²SCAN+rVV10_at_400_C": {"equation": "O–H* + MoCl₅ → O–MoCl₄* + HCl", "sort": "exchange of its Cl with the face's O–H", "lengths_at_its_top_Å": {"O–H, parting": 1.38, "H–Cl, forming": 1.45, "Mo–O, forming": 2.04}, "reaction_energy_with_the_by_product_in_the_gas_eV": {"r²SCAN+rVV10": -0.22, "rev-vdW-DF2": -0.12, "optB88-vdW": -0.33, "HSE06-D3(BJ)": -0.41, "spread": "0.29 eV (132%)"}, "desorption_barrier_of_the_by_product_eV": {"r²SCAN+rVV10": 0.2, "rev-vdW-DF2": 0.21, "optB88-vdW": 0.27, "HSE06-D3(BJ)": 0.22, "spread": "0.07 eV (35%)"}, "vibrations": "calculated and from the clean face and estimated", "log10_prefactor_per_second_at_400_C": 13.2}, "other_reactions": [{"equation": "[C₂H₃O₂]* + MoCl₅ → Cl* + [C₂H₃O₂]MoCl₄, where the inhibitor's group is in square brackets", "doubts": ["Some of these results are doubtful; see the notes after them."], "r²SCAN+rVV10": {"reaction_energy_with_the_by_product_in_the_gas_eV": -0.09}, "notes_on_the_results": {"doubts": ["Its saddle wasn't followed down to the reactants and the products.", "Its saddle is so flat that the precursor's and the reacting atoms' vibrations show no unstable mode, so it may be only a shoulder."]}}]}}, "comparison": {"about": "These are calculated steps on ideal slabs, and no forecast of whether or where a film grows, even where the methods agree. A rule that we built on such steps called 22 of 50 published cases of selective deposition rightly (44%), where always saying “no selectivity” gets 25. What follows comes from the same states as the rates above. The precursor's uptake is how often an empty site gains it for at least a second. Where the bound molecule stays that long, every collision is assumed to count, less any that a calculated saddle before that state turns back. Otherwise it's the collisions times the chance of its likeliest reaction that leaves its central atom there. It has a range where a product can fall back or carry that atom off, or where the whole molecule, if it ignored its neighbours, would fill most sites but leaves within a second, as the further step that uses that state up takes a second or no time. Where r²SCAN+rVV10 has a by-product leave within that second, its calculated exit is the further step, and gives no range. By our own criterion the inhibitor stays where a lone molecule takes the layer's form within 100 s at 100 Pa, and then can't return to the gas within a second. A form that loses an H to a metal, or an acidic one to a bare metallic nitride's N or a metal's adsorbed O (whose hop to the metal is assumed), stays instead unless it's over 0.2 eV uphill in free energy, with that H adsorbed or gone as H₂ at 0.1 Pa, and always where we lack the H's energy. The layer is then taken to be complete, unless heat removes one of its molecules, or takes one over the top of a scission on a metal (other than a β hydrogen's), within a second, which may only thin it, and the precursor then has no rate. Nor has it where a form that wouldn't last crosses such a top, or loses one of two fragments other than H, sooner than it returns to the gas. Otherwise, where no form stays the surface is taken to be clean, though a few molecules may still break there, and where only another form does, whose layer wasn't calculated, the precursor has no rate. A layer is full by our own cut-off on what a further molecule gains, and a missing molecule's site is as it was before the inhibitor came. Further bonds, cross-links and reactions of a molecule's leftover ligands are left out, and only a few sorts of loss were searched. A form that has given off a by-product is assumed not to return, though on a hydroxylated oxide it might, by taking a neighbouring OH's proton.", "the_inhibitor's_fate": {"TiSi₂(001)": {"note": "These leave out a possible way of decomposing, which wasn't searched.", "r²SCAN+rVV10": ["thins or decomposes", "thins or decomposes", "thins or decomposes"], "rev-vdW-DF2": ["thins or decomposes", "thins or decomposes", "thins or decomposes"], "optB88-vdW": ["thins or decomposes", "thins or decomposes", "thins or decomposes"]}, "SiO₂": {"r²SCAN+rVV10": ["is thinned by heat", "is thinned by heat", "is thinned by heat"], "rev-vdW-DF2": ["is thinned by heat", "is thinned by heat", "is thinned by heat"], "optB88-vdW": ["is thinned by heat", "is thinned by heat", "is thinned by heat"], "HSE06-D3(BJ)": ["is thinned by heat", "is thinned by heat", "is thinned by heat"], "ωB97M-V": ["is thinned by heat", "is thinned by heat", "is thinned by heat"]}}, "log10_of_the_precursor's_uptake_on_TiSi₂(001)_over_that_on_SiO₂": {"without the inhibitor": {"r²SCAN+rVV10": [1.0, 1.8, 2.2], "rev-vdW-DF2": [2.0, 2.5, 2.8], "optB88-vdW": [0.0, 0.4, 1.0], "spread": [2.0, 2.1, 1.8]}}, "at_400_C": {"the inhibitor": "By r²SCAN+rVV10, on TiSi₂(001) the inhibitor thins or decomposes, and on SiO₂ it is thinned by heat. On TiSi₂(001) heat breaks up a better-held molecule of the layer in very roughly 10^-12 s (C₂H₃O₂* → C₂H₃O* + O*, +0.1 eV), though its fragments may rejoin. What that leaves can differ from the calculated gap. On TiSi₂(001) H₂ removes a better-held molecule of the layer in very roughly 10^3 s (C₂H₃O₂* + H₂ → AcOH + H*, +1.6 eV), which may only thin it, as it's crowded. What that leaves can differ from the calculated gap. On SiO₂ heat removes a better-held molecule of the layer in about 10^-6 s (C₂H₃O₂* + H* → AcOH, +1.6 eV), but that uses up the acidic H, and so only thins it. What that leaves can differ from the calculated gap.", "without the inhibitor": "By r²SCAN+rVV10, on TiSi₂(001) the precursor binds by 7.5 eV and stays, and is assumed to be taken up at every collision, which is an upper limit, as any barrier on its way in is left out. On SiO₂ the precursor is taken up by reacting (O–H* + MoCl₅ → O–MoCl₄* + HCl), at about 10^2 s⁻¹. On SiO₂ that reaction may have an easier way than the one that is given, so the rate may be too low. Its calculated uptake is at least tenfold faster on TiSi₂(001) by r²SCAN+rVV10 and rev-vdW-DF2, but within tenfold on the two by optB88-vdW. It's over 1 s⁻¹ on both by all 3 methods."}}}